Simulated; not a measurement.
{"formula": "Er5Rh4Ge10", "space_group": "P4/mbm", "property": "electric field gradients and quadrupole couplings", "method": {"name": "r²SCAN", "program": "our DFT code", "known_error": "In our tests on 74 crystals, 83 quadrupole couplings of various elements lay typically 10% from the measured ones, and within 25% four times in five, though small ones can be far off."}, "notes": ["The gradients are for atoms at rest. Vzz is the tensor's principal value of largest size. A coupling is the size of eQVzz/h, for the isotope's tabulated quadrupole moment Q (Stone, IAEA, INDC(NDS)-0833, 2021). A site's number counts its element's sites in the structure's order.", "In our tests on five metals of lanthanides with 4f in the core, each relaxed in both codes, our DFT code's and VASP's gradients at atoms other than the lanthanide and Pt differed by up to a quarter, and small ones and their asymmetries by more.", "Any hyperfine field from the 4f moments of Er is left out.", "The remaining notes are on the crystal's structure and ground state.", "Er is calculated as trivalent, with its 4f electrons held in the core, so their moment and levels are left out. Its PAW file is pslibrary's, regenerated with an added f projector that was set by agreement with VASP."], "caution": "Some of these results are doubtful; see the notes after them.", "structure": {"cell": {"a": 12.917, "c": 4.251}, "sites": [["Er", "2a", 0, 0, 0], ["Er", "4h", 0.1129, 0.6129, 0.5], ["Er", "4h", 0.3258, 0.8258, 0.5], ["Rh", "8i", 0.0211, 0.2452, 0], ["Ge", "4g", 0.4331, 0.9331, 0], ["Ge", "8i", 0.1622, 0.7991, 0], ["Ge", "8j", 0.0043, 0.1572, 0.5]], "relaxed_in": "r²SCAN", "starting_structure": "a calculated one from the Materials Project"}, "values": {"sites": {"Er1": {"Vzz_1e21_V_per_m2": null}, "Er2": {"Vzz_1e21_V_per_m2": null}, "Er3": {"Vzz_1e21_V_per_m2": null}, "Rh": {"Vzz_1e21_V_per_m2": -4.17, "asymmetry": 0.66}, "Ge1": {"Vzz_1e21_V_per_m2": -4.23, "asymmetry": 0.7, "Vzz_axis": "at right angles to c", "isotope": "73Ge", "quadrupole_coupling_size_MHz": 20.1, "highest_NQR_line_MHz": 3.21}, "Ge2": {"Vzz_1e21_V_per_m2": -10.9, "asymmetry": 0.32, "Vzz_axis": "at right angles to c", "isotope": "73Ge", "quadrupole_coupling_size_MHz": 51.7, "highest_NQR_line_MHz": 8.54}, "Ge3": {"Vzz_1e21_V_per_m2": 17.1, "asymmetry": 0.34, "Vzz_axis": "at right angles to c", "isotope": "73Ge", "quadrupole_coupling_size_MHz": 80.8, "highest_NQR_line_MHz": 13.3}}}, "ground_state": {"method": "r²SCAN", "program": "our DFT code", "energy_above_hull_meV_per_atom": 0, "magnetic_order_without_4f_moments": "none"}, "notes_on_the_results": {"notes": ["In 10²¹ V/m², Vzz comes out as +7.43 (asymmetry 0.00) at Er1, −5.22 (asymmetry 0.65) at Er2 and +6.39 (asymmetry 0.12) at Er3. That isn't given as a value, since the 4f electrons are frozen as a round shell, which leaves out their own gradient.", "By Löwdin's projections, Ge1's p orbital along the axis of Vzz holds 1.10 electrons, and the two across it 1.00 each on average; Ge2's p orbital along the axis of Vzz holds 1.05 electrons, and the two across it 0.90 each on average; Ge3's p orbital along the axis of Vzz holds 0.75 electrons, and the two across it 0.99 each on average. These counts move charge from anions to cations, so they compare only between sites with like neighbours, and to about 0.03 electron. In our tests such counts followed large changes of a gradient, but not always those of about 10%.", "At Rh, a coarser mesh of k-points may change the gradient by up to a quarter, or by 0.04 × 10²¹ V/m² where it is small."]}, "run_times": {"this_property": ["Our DFT code, r²SCAN single point with electric field gradients, 2 runs (38 atoms): 68 s (80 k-points) and 74 s (144 k-points) on 16 vCPUs (Intel Xeon).", "Our DFT code, r²SCAN single point (38 atoms, 126 k-points): 1.8 min on 16 vCPUs (Intel Xeon).", "Together these used 67 vCPU-minutes."]}}